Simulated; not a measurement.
{"formula": "BaSrYSbO6", "space_group": "P222", "property": "electric field gradients and quadrupole couplings", "method": {"name": "r²SCAN", "program": "dft", "known_error": "In our tests on 74 crystals, 83 quadrupole couplings of various elements lay typically 10% from the measured ones, and within 25% four times in five, though small ones can be far off."}, "notes": ["The gradients are for atoms at rest. Vzz is the tensor's principal value of largest size. A coupling is the size of eQVzz/h, for the isotope's tabulated quadrupole moment Q (Stone, IAEA, INDC(NDS)-0833, 2021). A site's number counts its element's sites in the structure's order.", "Spin–orbit coupling is left out, which can move the gradients at and beside Sb. In our tests it moved some heavy elements' by next to nothing, and Bi's in Bi₂Se₃ by over half.", "The remaining notes are on the crystal's structure and ground state.", "The gap in r²SCAN is typically 20 to 30% too narrow, by our tests."], "caution": "Some of these results are doubtful; see the notes after them.", "values": {"sites": {"Ba1": {"Vzz_1e21_V_per_m2": -2.94, "asymmetry": 0.12, "isotope": "137Ba", "quadrupole_coupling_size_MHz": 16.8, "highest_NQR_line_MHz": 8.4}, "Ba2": {"Vzz_1e21_V_per_m2": 8.67, "asymmetry": 0.95, "isotope": "137Ba", "quadrupole_coupling_size_MHz": 49.5, "highest_NQR_line_MHz": 28.2}, "Ba3": {"Vzz_1e21_V_per_m2": 10.5, "asymmetry": 0.74, "isotope": "137Ba", "quadrupole_coupling_size_MHz": 59.8, "highest_NQR_line_MHz": 32.5}, "Ba4": {"Vzz_1e21_V_per_m2": -3.24, "asymmetry": 0.26, "isotope": "137Ba", "quadrupole_coupling_size_MHz": 18.5, "highest_NQR_line_MHz": 9.35}, "Sr1": {"Vzz_1e21_V_per_m2": 8.83, "asymmetry": 0.17, "isotope": "87Sr", "quadrupole_coupling_size_MHz": 65.1, "highest_NQR_line_MHz": 10.8}, "Sr2": {"Vzz_1e21_V_per_m2": 10.4, "asymmetry": 0.18, "isotope": "87Sr", "quadrupole_coupling_size_MHz": 76.5, "highest_NQR_line_MHz": 12.7}, "Sr3": {"Vzz_1e21_V_per_m2": 7.86, "asymmetry": 0.54, "isotope": "87Sr", "quadrupole_coupling_size_MHz": 57.9, "highest_NQR_line_MHz": 9.42}, "Sr4": {"Vzz_1e21_V_per_m2": 6.58, "asymmetry": 0.68, "isotope": "87Sr", "quadrupole_coupling_size_MHz": 48.5, "highest_NQR_line_MHz": 7.78}, "Y": {"Vzz_1e21_V_per_m2": -0.58, "asymmetry": 0.93}, "Sb": {"Vzz_1e21_V_per_m2": 0.4, "asymmetry": 0.68, "Vzz_axis": "at 61° to its shortest bond (to O)", "isotope": "121Sb", "quadrupole_coupling_size_MHz": 5.2, "highest_NQR_line_MHz": 1.45}, "O1": {"Vzz_1e21_V_per_m2": 6.56, "asymmetry": 0.22, "isotope": "17O", "quadrupole_coupling_size_MHz": 4.06, "highest_NQR_line_MHz": 1.21}, "O2": {"Vzz_1e21_V_per_m2": 6.47, "asymmetry": 0.08, "isotope": "17O", "quadrupole_coupling_size_MHz": 4.01, "highest_NQR_line_MHz": 1.2}, "O3": {"Vzz_1e21_V_per_m2": 6.55, "asymmetry": 0.15, "isotope": "17O", "quadrupole_coupling_size_MHz": 4.05, "highest_NQR_line_MHz": 1.21}, "O4": {"Vzz_1e21_V_per_m2": 6.68, "asymmetry": 0.19, "isotope": "17O", "quadrupole_coupling_size_MHz": 4.14, "highest_NQR_line_MHz": 1.23}, "O5": {"Vzz_1e21_V_per_m2": 6.79, "asymmetry": 0.09, "isotope": "17O", "quadrupole_coupling_size_MHz": 4.2, "highest_NQR_line_MHz": 1.26}, "O6": {"Vzz_1e21_V_per_m2": 6.66, "asymmetry": 0.1, "isotope": "17O", "quadrupole_coupling_size_MHz": 4.12, "highest_NQR_line_MHz": 1.23}}}, "structure": {"cell": {"a": 8.356, "b": 8.343, "c": 8.365}, "sites": [["Ba", "1a", 0, 0, 0], ["Ba", "1b", 0.5, 0, 0], ["Ba", "1c", 0, 0.5, 0], ["Ba", "1h", 0.5, 0.5, 0.5], ["Sr", "1d", 0, 0, 0.5], ["Sr", "1e", 0.5, 0.5, 0], ["Sr", "1f", 0.5, 0, 0.5], ["Sr", "1g", 0, 0.5, 0.5], ["Y", "4u", 0.2502, 0.2504, 0.7484], ["Sb", "4u", 0.2499, 0.2508, 0.2529], ["O", "4u", 0.0138, 0.2753, 0.2405], ["O", "4u", 0.2313, 0.2794, 0.4872], ["O", "4u", 0.2232, 0.0146, 0.278], ["O", "4u", 0.2622, 0.2293, 0.0154], ["O", "4u", 0.2816, 0.4857, 0.225], ["O", "4u", 0.4855, 0.2208, 0.2725]], "relaxed_in": "r²SCAN", "starting_structure": "a calculated one from the Materials Project"}, "ground_state": {"method": "r²SCAN", "program": "dft", "energy_above_hull_meV_per_atom": 15, "magnetic_order": "none"}, "notes_on_the_results": {"notes": ["By Löwdin's projections, Sb's p orbital along the axis of Vzz holds 0.60 electrons, and the two across it 0.60 each on average. These counts move charge from anions to cations, so they compare only between sites with like neighbours, and to about 0.03 electron. In our tests an imbalance of under 0.2 electron followed the gradient poorly.", "Where the asymmetry is near 1, Vzz's sign and axis say little.", "The remaining notes are on the crystal's structure and ground state.", "Learned potentials relaxed some other structures of this formula and put them higher, and DFT didn't calculate them, so one may still be lower."]}, "run_times": {"this_property": ["r²SCAN single point with electric field gradients (40 atoms, 96 k-points): 31 s on 16 vCPUs (AMD EPYC).", "r²SCAN single point (40 atoms, 96 k-points): 43 s on 16 vCPUs (AMD EPYC).", "Together these used 20 vCPU-minutes."]}}